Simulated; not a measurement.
{"series": "Core levels of the products of the adsorption of the methylaluminium chlorides on bare β-Si₃N₄(0001)", "what_changes": "the number of Cl", "about": "These values are gathered from the members' own records, and the series may have further members that aren't given here. A pair of members is compared in the methods that have both. The methods disagree on it if two put it in opposite orders, each by more than any stated margin, and it's otherwise too close to tell if one is within that margin. Signs are counted likewise. A percentage is null where the mean size is within the margin. Agreement between methods doesn't show that they're right.", "quantities": [{"quantity": "Al 2p3/2 binding energy from the clean face's vacuum level, in eV", "methods_and_checks": ["Plane-wave PAW DFT in VASP 6.6.1, as the difference of total energies with and without a core hole, corrected on a surface for the hole's periodic images. Each functional takes the same structure, which r²SCAN+rVV10 in our DFT code relaxed, mostly from a learned potential's proposal. Each element's binding energies are tied to one measured line, so the functionals' agreement on their size shows little, and it's their changes between members that test them. The runs have a frozen core, and on our test molecules r²SCAN's 2p shifts of Al, Si, P and S were on average 6 to 7% larger than all-electron PySCF's, by up to 0.6 eV, and some metals' were off by as large a share or more. A small shift whose initial- and final-state parts nearly cancel can be off by a larger one. A member with unlike atoms of an element gives the sort that its note names. Unless the quantity names an element, that atom can be of another element from one member to the next, as the one that binds comes first. Outside metals each face has its own zero, its vacuum level, so a change of binding energy between faces includes that of their potentials, and spectra wouldn't show it as it stands. Members can differ in their site and coverage, and their own records have the known errors."], "members": [{"member": "AlMe3", "note": "2p3/2 of Al, bonded to 3 N of the surface; its sort is unchecked against measurements", "r²SCAN": 80.32, "HSE06": 80.29, "PBEsol": 80.14}, {"member": "AlMe2Cl", "note": "2p3/2 of Al, bonded to 3 N of the surface; its sort is unchecked against measurements", "r²SCAN": 80.42, "HSE06": 80.39, "PBEsol": 80.23}, {"member": "AlCl3", "note": "2p3/2 of Al, bonded to 3 N of the surface; its sort is unchecked against measurements", "r²SCAN": 80.71, "HSE06": 80.69, "PBEsol": 80.48}], "agreement": {"margin": 0.1, "all methods": {"on_each_member's_sign": {"agree": 3, "disagree": 0}, "on_each_pair's_order": {"agree": 2, "disagree": 0, "too_close_to_tell": 1}}, "HSE06 against r²SCAN": {"on_each_member's_sign": {"agree": 3, "disagree": 0}, "on_each_pair's_order": {"agree": 2, "disagree": 0, "too_close_to_tell": 1}, "mean_difference": -0.0267, "mean_absolute_difference_as_percent_of_the_mean_size": 0.0, "mean_absolute_difference_in_changes_between_members_as_percent_of_their_mean_size": 2.6}, "PBEsol against r²SCAN": {"on_each_member's_sign": {"agree": 3, "disagree": 0}, "on_each_pair's_order": {"agree": 2, "disagree": 0, "too_close_to_tell": 1}, "mean_difference": -0.2, "mean_absolute_difference_as_percent_of_the_mean_size": 0.2, "mean_absolute_difference_in_changes_between_members_as_percent_of_their_mean_size": 12.8}}}, {"quantity": "shift of the named atom's line from the free molecule's, in eV", "methods_and_checks": ["Plane-wave PAW DFT in VASP 6.6.1, as the difference of total energies with and without a core hole, corrected on a surface for the hole's periodic images. Each functional takes the same structure, which r²SCAN+rVV10 in our DFT code relaxed, mostly from a learned potential's proposal. Each element's binding energies are tied to one measured line, so the functionals' agreement on their size shows little, and it's their changes between members that test them. The runs have a frozen core, and on our test molecules r²SCAN's 2p shifts of Al, Si, P and S were on average 6 to 7% larger than all-electron PySCF's, by up to 0.6 eV, and some metals' were off by as large a share or more. A small shift whose initial- and final-state parts nearly cancel can be off by a larger one. A member with unlike atoms of an element gives the sort that its note names. Unless the quantity names an element, that atom can be of another element from one member to the next, as the one that binds comes first. Outside metals each face has its own zero, its vacuum level, so a change of binding energy between faces includes that of their potentials, and spectra wouldn't show it as it stands. Members can differ in their site and coverage, and their own records have the known errors."], "members": [{"member": "AlMe3", "note": "2p3/2 of Al, bonded to 3 N of the surface; counted from free AlMe3's Al bonded to 3 C; its sort is unchecked against measurements", "r²SCAN": 0.98, "HSE06": 0.99, "PBEsol": 0.83}, {"member": "AlMe2Cl", "note": "2p3/2 of Al, bonded to 3 N of the surface; counted from free AlMe2Cl's Al bonded to 2 C and Cl; its sort is unchecked against measurements", "r²SCAN": -0.04, "HSE06": -0.05, "PBEsol": -0.14}, {"member": "AlCl3", "note": "2p3/2 of Al, bonded to 3 N of the surface; counted from free AlCl3's Al bonded to 3 Cl; its sort is unchecked against measurements", "r²SCAN": -1.93, "HSE06": -1.95, "PBEsol": -1.93}], "agreement": {"margin": 0.1, "all methods": {"on_each_member's_sign": {"agree": 2, "disagree": 0, "too_close_to_tell": 1}, "on_each_pair's_order": {"agree": 3, "disagree": 0}}, "HSE06 against r²SCAN": {"on_each_member's_sign": {"agree": 2, "disagree": 0, "too_close_to_tell": 1}, "on_each_pair's_order": {"agree": 3, "disagree": 0}, "mean_difference": -0.00667, "mean_absolute_difference_as_percent_of_the_mean_size": 1.4, "mean_absolute_difference_in_changes_between_members_as_percent_of_their_mean_size": 1.0}, "PBEsol against r²SCAN": {"on_each_member's_sign": {"agree": 2, "disagree": 0, "too_close_to_tell": 1}, "on_each_pair's_order": {"agree": 3, "disagree": 0}, "mean_difference": -0.0833, "mean_absolute_difference_as_percent_of_the_mean_size": 8.5, "mean_absolute_difference_in_changes_between_members_as_percent_of_their_mean_size": 5.2}}}, {"quantity": "C 1s binding energy from the clean face's vacuum level, in eV", "methods_and_checks": ["Plane-wave PAW DFT in VASP 6.6.1, as the difference of total energies with and without a core hole, corrected on a surface for the hole's periodic images. Each functional takes the same structure, which r²SCAN+rVV10 in our DFT code relaxed, mostly from a learned potential's proposal. Each element's binding energies are tied to one measured line, so the functionals' agreement on their size shows little, and it's their changes between members that test them. The runs have a frozen core, and on our test molecules r²SCAN's 2p shifts of Al, Si, P and S were on average 6 to 7% larger than all-electron PySCF's, by up to 0.6 eV, and some metals' were off by as large a share or more. A small shift whose initial- and final-state parts nearly cancel can be off by a larger one. A member with unlike atoms of an element gives the sort that its note names. Unless the quantity names an element, that atom can be of another element from one member to the next, as the one that binds comes first. Outside metals each face has its own zero, its vacuum level, so a change of binding energy between faces includes that of their potentials, and spectra wouldn't show it as it stands. Members can differ in their site and coverage, and their own records have the known errors."], "members": [{"member": "AlMe3", "note": "1s of C in CH3, bonded to 3 H, and to Si of the surface; its sort is unchecked against measurements", "r²SCAN": 289.43, "HSE06": 289.44, "PBEsol": 289.49}, {"member": "AlMe2Cl", "note": "1s of C in CH3, bonded to 3 H, and to Si of the surface; its sort is unchecked against measurements", "r²SCAN": 289.38, "HSE06": 289.39, "PBEsol": 289.45}], "agreement": {"margin": 0.1, "all methods": {"on_each_member's_sign": {"agree": 2, "disagree": 0}, "on_each_pair's_order": {"agree": 0, "disagree": 0, "too_close_to_tell": 1}}, "HSE06 against r²SCAN": {"on_each_member's_sign": {"agree": 2, "disagree": 0}, "on_each_pair's_order": {"agree": 0, "disagree": 0, "too_close_to_tell": 1}, "mean_difference": 0.01, "mean_absolute_difference_as_percent_of_the_mean_size": 0.0, "mean_absolute_difference_in_changes_between_members_as_percent_of_their_mean_size": null}, "PBEsol against r²SCAN": {"on_each_member's_sign": {"agree": 2, "disagree": 0}, "on_each_pair's_order": {"agree": 0, "disagree": 0, "too_close_to_tell": 1}, "mean_difference": 0.065, "mean_absolute_difference_as_percent_of_the_mean_size": 0.0, "mean_absolute_difference_in_changes_between_members_as_percent_of_their_mean_size": null}}}, {"quantity": "shift from the substrate's own line, of a surface atom that the species has changed, in eV", "methods_and_checks": ["Plane-wave PAW DFT in VASP 6.6.1, as the difference of total energies with and without a core hole, corrected on a surface for the hole's periodic images. Each functional takes the same structure, which r²SCAN+rVV10 in our DFT code relaxed, mostly from a learned potential's proposal. Each element's binding energies are tied to one measured line, so the functionals' agreement on their size shows little, and it's their changes between members that test them. The runs have a frozen core, and on our test molecules r²SCAN's 2p shifts of Al, Si, P and S were on average 6 to 7% larger than all-electron PySCF's, by up to 0.6 eV, and some metals' were off by as large a share or more. A small shift whose initial- and final-state parts nearly cancel can be off by a larger one. A member with unlike atoms of an element gives the sort that its note names. Unless the quantity names an element, that atom can be of another element from one member to the next, as the one that binds comes first. Outside metals each face has its own zero, its vacuum level, so a change of binding energy between faces includes that of their potentials, and spectra wouldn't show it as it stands. Members can differ in their site and coverage, and their own records have the known errors."], "members": [{"member": "AlMe3", "note": "2p3/2 of surface Si bonded to 3 N, and to C of the species; its sort is unchecked against measurements", "r²SCAN": 0.19, "HSE06": 0.22, "PBEsol": 0.21}, {"member": "AlMe2Cl", "note": "2p3/2 of surface Si bonded to 3 N, and to C of the species; its sort is unchecked against measurements", "r²SCAN": 0.14, "HSE06": 0.16, "PBEsol": 0.16}, {"member": "AlCl3", "note": "2p3/2 of surface Si bonded to 3 N, and to Cl of the species; its sort is unchecked against measurements", "r²SCAN": 0.93, "HSE06": 0.96, "PBEsol": 0.89}], "agreement": {"margin": 0.1, "all methods": {"on_each_member's_sign": {"agree": 3, "disagree": 0}, "on_each_pair's_order": {"agree": 2, "disagree": 0, "too_close_to_tell": 1}}, "HSE06 against r²SCAN": {"on_each_member's_sign": {"agree": 3, "disagree": 0}, "on_each_pair's_order": {"agree": 2, "disagree": 0, "too_close_to_tell": 1}, "mean_difference": 0.0267, "mean_absolute_difference_as_percent_of_the_mean_size": 6.3, "mean_absolute_difference_in_changes_between_members_as_percent_of_their_mean_size": 1.3}, "PBEsol against r²SCAN": {"on_each_member's_sign": {"agree": 3, "disagree": 0}, "on_each_pair's_order": {"agree": 2, "disagree": 0, "too_close_to_tell": 1}, "mean_difference": 0.0, "mean_absolute_difference_as_percent_of_the_mean_size": 6.3, "mean_absolute_difference_in_changes_between_members_as_percent_of_their_mean_size": 7.6}}}, {"quantity": "Cl 2p3/2 binding energy from the clean face's vacuum level, in eV", "methods_and_checks": ["Plane-wave PAW DFT in VASP 6.6.1, as the difference of total energies with and without a core hole, corrected on a surface for the hole's periodic images. Each functional takes the same structure, which r²SCAN+rVV10 in our DFT code relaxed, mostly from a learned potential's proposal. Each element's binding energies are tied to one measured line, so the functionals' agreement on their size shows little, and it's their changes between members that test them. The runs have a frozen core, and on our test molecules r²SCAN's 2p shifts of Al, Si, P and S were on average 6 to 7% larger than all-electron PySCF's, by up to 0.6 eV, and some metals' were off by as large a share or more. A small shift whose initial- and final-state parts nearly cancel can be off by a larger one. A member with unlike atoms of an element gives the sort that its note names. Unless the quantity names an element, that atom can be of another element from one member to the next, as the one that binds comes first. Outside metals each face has its own zero, its vacuum level, so a change of binding energy between faces includes that of their potentials, and spectra wouldn't show it as it stands. Members can differ in their site and coverage, and their own records have the known errors."], "members": [{"member": "AlMe2Cl", "note": "2p3/2 of Cl, bonded to Si of the surface; its sort is unchecked against measurements", "r²SCAN": 205.07, "HSE06": 205.05, "PBEsol": 205.08}, {"member": "AlCl3", "note": "2p3/2 of Cl, bonded to Si of the surface; its sort is unchecked against measurements", "r²SCAN": 205.11, "HSE06": 205.07, "PBEsol": 205.11}], "agreement": {"margin": 0.1, "all methods": {"on_each_member's_sign": {"agree": 2, "disagree": 0}, "on_each_pair's_order": {"agree": 0, "disagree": 0, "too_close_to_tell": 1}}, "HSE06 against r²SCAN": {"on_each_member's_sign": {"agree": 2, "disagree": 0}, "on_each_pair's_order": {"agree": 0, "disagree": 0, "too_close_to_tell": 1}, "mean_difference": -0.03, "mean_absolute_difference_as_percent_of_the_mean_size": 0.0, "mean_absolute_difference_in_changes_between_members_as_percent_of_their_mean_size": null}, "PBEsol against r²SCAN": {"on_each_member's_sign": {"agree": 2, "disagree": 0}, "on_each_pair's_order": {"agree": 0, "disagree": 0, "too_close_to_tell": 1}, "mean_difference": 0.005, "mean_absolute_difference_as_percent_of_the_mean_size": 0.0, "mean_absolute_difference_in_changes_between_members_as_percent_of_their_mean_size": null}}}]}